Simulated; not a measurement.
{"formula": "Rb3Y3NpTe8", "space_group": "R-3m", "property": "orbital make-up of the electronic states", "method": {"name": "r²SCAN+rVV10, with Löwdin's projections of the states", "program": "our DFT code", "known_error": "In our tests on 61 crystals, our DFT code and VASP agreed within 0.05 eV on a centre and 1 point on a share nine times in ten, but another choice of orbitals often changes a share by 10 to 60% of itself, and typically moves a centre by 0.1 eV, or by 0.3 for an early metal's d and 0.7 for a metal's p."}, "notes": ["Our DFT code projects the states on free atoms' orbitals, made orthogonal by Löwdin's method, and our own script averages over energy, so counts and shares are approximate.", "A shell's centre is the mean energy of the middle 80% of its filled states, over all its element's atoms, and its marks are the means around their 10% and 90% points. Its count includes its share of the bonds, so a formally empty shell has one too.", "Energies are from the valence-band top, and states are counted down to −12 eV, or −17 for Rb 4p, Y 4d, Np 6d, Te 5s and Te 5p. A shell may have gaps between its marks, so its centre is a mean and needn't be a level. Weight in a distant band can pull a mark far out, and the centre too.", "In reality the 5f states of Np are much changed by spin–orbit coupling and by correlation, which are left out, so their figures are only a rough guide.", "The shares of the highest filled and the lowest empty state are means over any states that are degenerate with them. Those within 0.3 eV can differ, since a flatter band nearby can outweigh that state.", "The rest of the states lies in shells that aren't named, such as most elements' outer s, or in no orbital, as between the atoms. Most metals' empty p shells aren't projected on, so their neighbours' counts and shares take in part of that weight.", "The d shells of Y and Np are wide enough to take in part of the neighbours' states, so their weight in the filled states can be too high.", "These states are calculated without spin–orbit coupling, which would split Rb 4p and Te 5p.", "The remaining notes are on the crystal's structure and ground state.", "A partly filled 5f shell has several states in r²SCAN, and a calculation can end in one that is up to 0.1 eV per atom above the lowest, with another gap and another ranking of the magnetic orders.", "The ground state's moments on neptunium are the spins alone, without the orbital moments that spin–orbit coupling brings. The real moments on neptunium, and their order, may be quite different, or they may vanish.", "With moments on an open 5f shell, the gap in r²SCAN+rVV10 was typically one to two thirds of HSE06's in our tests, both without spin–orbit coupling, which may narrow them.", "r²SCAN+rVV10 can choose the wrong magnetic order, or give one to a crystal that really has none."], "caution": "The crystal's structure or ground state is in some doubt; see the notes after the results.", "structure": {"cell": {"a": 8.841, "c": 25.82}, "sites": [["Rb", "9d", 0.5, 0, 0.5], ["Y", "9e", 0.5, 0, 0], ["Np", "3a", 0, 0, 0], ["Te", "6c", 0, 0, 0.2662], ["Te", "18h", 0.1663, 0.8337, 0.0672]], "relaxed_in": "r²SCAN+rVV10", "starting_structure": "a calculated one from the Alexandria database"}, "values": {"filled_shells": {"Rb 4p": {"electrons_per_atom": 6.0, "centre_eV": -11.08, "lower_mark_eV": -11.3, "upper_mark_eV": -10.6}, "Y 4d": {"electrons_per_atom": 1.8, "centre_eV": null, "lower_mark_eV": null, "upper_mark_eV": -1.0}, "Np 6d": {"electrons_per_atom": 2.3, "centre_eV": null, "lower_mark_eV": null, "upper_mark_eV": -1.2}, "Np 5f": {"electrons_per_atom": 4.0, "centre_eV": -1.0, "lower_mark_eV": -1.6, "upper_mark_eV": -0.4}, "Te 5s": {"electrons_per_atom": 1.7, "centre_eV": -9.97, "lower_mark_eV": -10.6, "upper_mark_eV": -9.4}, "Te 5p": {"electrons_per_atom": 4.7, "centre_eV": -1.57, "lower_mark_eV": -2.7, "upper_mark_eV": -0.6}}, "shares_within_0.3_eV_of_the_valence_band_top_percent": {"Te 5p": 74, "Np 5f": 22, "Y 4d": 1, "Np 6d": 1, "the rest": 2}, "shares_within_0.3_eV_of_the_conduction_band_bottom_percent": {"Np 5f": 79, "Te 5p": 12, "Y 4d": 7, "Np 6d": 1, "the rest": 1}, "shares_of_the_highest_filled_state_percent": {"Te 5p": 88, "Np 5f": 11, "the rest": 1}, "shares_of_the_lowest_empty_state_percent": {"Np 5f": 86, "Y 4d": 7, "Te 5p": 6, "Te 5s": 1, "the rest": 1}, "other_spins_edge_below_the_valence_band_top_eV": 0.06, "other_spins_edge_above_the_conduction_band_bottom_eV": 1.11, "top_and_bottom_have_opposite_spins": true}, "ground_state": {"method": "r²SCAN+rVV10", "program": "our DFT code", "energy_above_hull_meV_per_atom": 47, "magnetic_order": "ferromagnetic", "kind_of_order_is_decided_in_this_method": false}, "notes_on_the_results": {"notes": ["Part of Y 4d lies far down, among the s bands, which pull its lower mark down to −8.4 eV, and can pull its centre too, which comes out at −2.26 eV, so neither is given as a value.", "Part of Np 6d lies far down, among the s bands, which pull its lower mark down to −10.0 eV, and can pull its centre too, which comes out at −2.81 eV, so neither is given as a value.", "The highest energy at which Rb 4p holds most of the states is −10.94 eV, and the next band begins 0.15 eV above that.", "The remaining notes are on the crystal's structure and ground state.", "The magnetic order is undecided, since the lowest states are too close to rank with confidence.", "The magnetic order is in doubt, since the runs that ranked the orders may have filled the orbitals differently."]}, "run_times": {"this_property": ["Our DFT code, r²SCAN+rVV10 single point with density of states (15 atoms, 4×4×4 k-mesh, 8×8×8 k-mesh for the density of states, spin-polarised): 92 s on 16 vCPUs (Intel Xeon)."]}}